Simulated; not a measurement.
{"formula": "Bi2PdO4", "space_group": "P4/ncc", "property": "band gap", "method": {"name": "HSE06, without phonons or spin–orbit coupling, but for the values that name the coupling", "program": "dft", "known_error": "We have no test on such crystals, and in our tests on nine compounds of Pd, Pt or Ir without moments, none an oxide, fluoride or chloride, HSE06 missed the measured gap by 0.3 eV on average, either way."}, "notes": ["HSE06's band edges were sought on its k-mesh, at points where the ground state's bands lie at or near their edges, and where its own levels pointed to a narrower gap. So a place that symmetry doesn't fix is usually taken from those bands, and is only rough.", "The change that spin–orbit coupling makes to the gap is from HSE06 made self-consistent with it.", "Coordinates of k are in the reciprocal axes of the conventional cell."], "caution": "The crystal's structure or ground state is in some doubt; see the notes after the results.", "values": {"band_gap_eV": 1.46, "gap_type": "indirect", "valence_top_at": "near k = (0.4, 0, 0)", "conduction_bottom_at": "near k = (0, 0, 0.42)", "least_direct_gap_eV": 2.11, "least_direct_gap_at": "near k = (0.03, 0.03, 0.13)", "band_gap_with_spin_orbit_eV": 1.43, "least_direct_gap_with_spin_orbit_eV": 2.06}, "structure": {"origin_choice": 2, "cell": {"a": 8.654, "c": 5.948}, "sites": [["Bi", "8f", 0.0787, 0.9213, 0.25], ["Pd", "4c", 0.25, 0.25, 0.0811], ["O", "16g", 0.0432, 0.1406, 0.0879]], "relaxed_in": "r²SCAN", "starting_structure": "a measured one from the Crystallography Open Database"}, "ground_state": {"method": "r²SCAN", "program": "dft", "energy_above_hull_meV_per_atom": 0, "band_gap_eV": 0.26, "band_gap_with_spin_orbit_eV": 0.25, "magnetic_order": "none"}, "notes_on_the_results": {"notes": ["The coupling changes the ground state's gap, and its direct gaps on average, by so little that the bands are taken not to be inverted by it.", "The remaining notes are on the crystal's structure and ground state.", "The ground state's band edges weren't searched for again with spin–orbit coupling, so its gap with that may be too wide."]}, "run_times": {"this_property": ["HSE06 single point with band energies (28 atoms, 54 k-points, bands at 3 k-points): 47 s on 32 vCPUs (AMD EPYC).", "HSE06 single point with band energies, 2 runs (28 atoms, bands at 3 k-points): 37 s (8 k-points) and 63 s (36 k-points) on 16 vCPUs (AMD EPYC).", "HSE06+SOC single point with band energies (28 atoms, 36 k-points, bands at 3 k-points): 19 min on 8 vCPUs (AMD EPYC).", "Together these used 3.5 vCPU-hours."]}}